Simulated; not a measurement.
{"formula": "MgTiPd2Bi2", "space_group": "I-42d", "property": "relaxed structure and formation energy", "method": {"name": "r²SCAN", "program": "dft", "known_error": "On compounds other than oxides and halides in our tests, it missed measured formation enthalpies by 0.06 eV per atom and volumes by 1.6% on average. Its competing phases and elements may have used any of our builds. Put on one zero, their energies agreed within 0.13 meV per atom in nine of ten, but about one magnetic run in fifty ended in another state."}, "notes": ["A learned potential took the relaxation's first steps, and DFT finished it. No distortion of lower symmetry was looked for, except any that an order of spins or orbitals brings, so the crystal may be unstable against one.", "The values with spin–orbit coupling rest on a further run, with no atom moved. All the others leave it out. In our tests on four compounds of Pb, formation energies lay 0.12 eV per atom below measured enthalpies on average without the coupling, and 0.03 below with it.", "The hull is built from a list of measured and predicted phases of these elements, in the same method. Most of those were relaxed by a learned potential and then loosely by DFT, which in a few left the potential's cell as it was.", "In our tests the cohesive energies of 22 transition metals missed by 0.4 eV per atom on average, and a compound carries its elements' errors in proportion.", "Without spin–orbit coupling, which lowers free atoms of Tl, Pb, Bi and Po, the cohesive energy is too high.", "Our list of phases has no other structure of this formula, so none was compared.", "Its two gaps alone don't show whether spin–orbit coupling has inverted the bands.", "Without spin–orbit coupling, the gap in r²SCAN of a compound of Pb, Bi or Po can be far wider than the real one, as it is in PbTe and Bi₂Te₃."], "caution": "Some of these results are doubtful; see the notes after them.", "values": {"formation_energy_eV_per_atom": -0.487, "energy_above_hull_meV_per_atom": 0, "cohesive_energy_eV_per_atom": 3.68, "band_gap_eV": 0.14, "gap_is_direct": true, "least_direct_gap_eV": 0.14, "density_g_per_cm3": 9.0, "volume_Å3_per_atom": 21.61, "magnetic_order": "none", "formation_energy_with_spin_orbit_eV_per_atom": -0.442, "band_gap_with_spin_orbit_eV": 0.18, "least_direct_gap_with_spin_orbit_eV": 0.18, "dimensions_of_bonding": 3, "is_polar": false, "nearest_neighbours_Å": {"Ti–Pd": 2.69, "Pd–Bi": 2.73, "Mg–Pd": 2.84}, "neighbours": {"Mg": "4 Pd at 2.84 Å and 6 Bi (2 at 3.13 and 4 at 3.18 Å)", "Ti": "4 Pd at 2.69 Å and 6 Bi (4 at 3.18 and 2 at 3.28 Å)", "Pd": "2 Ti at 2.69 Å, 4 Bi (2 at 2.73 and 2 at 2.80 Å) and 2 Mg at 2.84 Å", "Bi": "4 Pd (2 at 2.73 and 2 at 2.80 Å), 3 Mg (1 at 3.13 and 2 at 3.18 Å) and 3 Ti (2 at 3.18 and 1 at 3.28 Å)"}, "lowest_mixture_of_other_formulas": [{"formula": "MgPdBi", "space_group": "F-43m", "share_of_atoms": 0.5, "formation_energy_eV_per_atom": -0.501, "structure_is_by_analogy": true}, {"formula": "TiBi2", "space_group": "I4/mcm", "share_of_atoms": 0.25, "formation_energy_eV_per_atom": -0.164, "structure_is_by_analogy": true}, {"formula": "TiPd2", "space_group": "Immm", "share_of_atoms": 0.25, "formation_energy_eV_per_atom": -0.649, "structure_is_from": "the Materials Project"}], "energy_above_that_mixture_meV_per_atom": -33}, "structure": {"cell": {"a": 6.358, "c": 12.828}, "sites": [["Mg", "4a", 0, 0, 0], ["Ti", "4b", 0, 0, 0.5], ["Pd", "8d", 0.2705, 0.25, 0.125], ["Bi", "8c", 0, 0, 0.2444]], "relaxed_in": "r²SCAN", "before_relaxation": {"source": "a calculated one from the Open Quantum Materials Database", "space_group": "I-42d", "cell": {"a": 6.373, "c": 12.836}, "sites": [["Mg", "4a", 0, 0, 0], ["Ti", "4b", 0, 0, 0.5], ["Pd", "8d", 0.2675, 0.25, 0.125], ["Bi", "8c", 0, 0, 0.2455]]}}, "notes_on_the_results": {"notes": ["With a gap as narrow as this crystal's, r²SCAN can put the wrong valley lowest, as it does in Ge.", "The formation energy is relative to hcp Mg, ω-Ti (lower in r²SCAN than its usual form), fcc Pd (ferromagnetic in r²SCAN, unlike the real metal; the moments lower that metal by about 10 meV per Pd atom) and rhombohedral Bi.", "No moments survive from a start with parallel spins.", "The band gap is direct, at Γ."]}, "run_times": {"relaxation_and_ground_state": ["The learned potential PET-MAD, first guess at the structure, which DFT may not use (12 atoms): 12 s on 4 vCPUs (AMD EPYC).", "r²SCAN single point, 6 runs (12 atoms): from 9 s (75 k-points, light settings) to 19 s (6×6×6 k-mesh) on 4 vCPUs (AMD EPYC), summing to 85 s.", "r²SCAN relaxation (12 atoms, 75 k-points, 5 steps): 22 s on 4 vCPUs (AMD EPYC).", "r²SCAN single point with band energies (12 atoms, 5×5×5 k-mesh, bands at 61 k-points): 11 s on 16 vCPUs (AMD EPYC).", "r²SCAN single point with band energies, 2 runs (12 atoms, 5×5×5 k-mesh, bands at 3 k-points): 16 s each on 4 vCPUs (AMD EPYC).", "r²SCAN+SOC single point with band energies, 2 runs (12 atoms, 75 k-points): 15 s (bands at 9 k-points) and 23 s (with a search for the band edges over many further k-points) on 16 vCPUs (AMD EPYC).", "Together these used 23 vCPU-minutes."]}}